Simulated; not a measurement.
{"formula": "Ba8RhCu2", "space_group": "C2/m", "property": "relaxed structure and formation energy", "method": {"name": "r²SCAN+rVV10", "program": "dft", "known_error": "On crystals of molecules or chains in our tests, it missed measured formation enthalpies by 0.07 eV per atom and volumes by 3% on average. Its competing phases and elements may have used any of our builds. Put on one zero, their energies agreed within 0.13 meV per atom in nine of ten, but about one magnetic run in fifty ended in another state."}, "notes": ["A learned potential took the relaxation's first steps, and DFT finished it. No distortion of lower symmetry was looked for, except any that an order of spins or orbitals brings, so the crystal may be unstable against one.", "The hull is built from a list of measured and predicted phases of these elements, in the same method. Most of those were relaxed by a learned potential and then loosely by DFT, which in a few left the potential's cell as it was.", "In our tests the cohesive energies of 22 transition metals missed by 0.4 eV per atom on average, and a compound carries its elements' errors in proportion.", "The states at the Fermi level are averaged over about 0.1 eV.", "A label such as Ba1 counts that element's sites, in the structure's order.", "The formation energy is relative to bcc Ba, fcc Rh and fcc Cu.", "Our list of phases has no other structure of this formula, so none was compared.", "r²SCAN+rVV10 can give a metal moments that are too large, or that the real one lacks, and can choose the wrong order."], "caution": "Some of these results are doubtful; see the notes after them.", "structure": {"cell": {"a": 14.843, "b": 8.509, "c": 8.399, "beta": 91.19}, "sites": [["Ba", "4i", 0.1956, 0, 0.8898], ["Ba", "4i", 0.2846, 0, 0.4072], ["Ba", "8j", 0.0358, 0.2451, 0.2467], ["Rh", "2a", 0, 0, 0], ["Cu", "4i", 0.0792, 0, 0.5399]], "relaxed_in": "r²SCAN+rVV10", "before_relaxation": {"source": "a calculated one from the Alexandria database", "space_group": "C2/m", "cell": {"a": 15.086, "b": 8.541, "c": 8.554, "beta": 90.2}, "sites": [["Ba", "4i", 0.1951, 0, 0.8847], ["Ba", "4i", 0.2857, 0, 0.3991], ["Ba", "8j", 0.0389, 0.2443, 0.2473], ["Rh", "2a", 0, 0, 0], ["Cu", "4i", 0.0806, 0, 0.5389]]}}, "values": {"formation_energy_eV_per_atom": -0.035, "energy_above_hull_meV_per_atom": 60, "cohesive_energy_eV_per_atom": 2.93, "band_gap_eV": 0.0, "states_at_fermi_level_per_eV_per_atom": 0.6, "unenhanced_sommerfeld_coefficient_mJ_per_K2_per_mol_of_atoms": 1.42, "density_g_per_cm3": 4.16, "volume_Å3_per_atom": 48.2, "magnetic_order": "ferromagnetic", "kind_of_order_is_decided_in_this_method": false, "net_moment_μB_per_formula_unit": 0.88, "dimensions_of_bonding": 1, "is_polar": false, "nearest_neighbours_Å": {"Cu–Cu": 2.43, "Ba–Rh": 2.98, "Ba–Cu": 3.26}, "neighbours": {"Ba1": "1 Rh at 3.07 Å and 1 Cu at 3.38 Å (Rh–Ba–Cu 78°)", "Ba2": "1 Cu at 3.27 Å", "Ba3": "1 Rh at 2.98 Å and 2 Cu at 3.26 and 3.28 Å", "Rh": "6 Ba (4 at 2.98 and 2 at 3.07 Å) [octahedron, angles 87 to 93°]", "Cu": "1 Cu at 2.43 Å and 6 Ba at 3.26 to 3.38 Å"}, "lowest_mixture_of_other_formulas": [{"formula": "Ba6Rh", "space_group": "Pnma", "share_of_atoms": 0.636, "formation_energy_eV_per_atom": -0.14, "structure_is_from": "Alexandria"}, {"formula": "BaCu", "space_group": "P6_3/mmc", "share_of_atoms": 0.364, "formation_energy_eV_per_atom": -0.016, "structure_is_from": "the Materials Project"}], "energy_above_that_mixture_meV_per_atom": 60}, "notes_on_the_results": {"notes": ["The strongest bonds, judged by their lengths, form chains, and the shortest contact between those is Ba–Ba at 4.34 Å.", "The magnetic order is undecided, since no order with opposed spins was tried.", "The Ba–Ba contact of 4.34 Å isn't counted as a bond, but is at most 5% longer than the bonds in Ba metal, so the crystal's bonding may well be three-dimensional after all."]}, "run_times": {"relaxation_and_ground_state": ["The learned potential PET-MAD, first guess at the structure, which DFT may not use (11 atoms): 15 s on 4 vCPUs (AMD EPYC).", "r²SCAN+rVV10 single point (11 atoms, 18 k-points, spin-polarised): 38 s on 4 vCPUs (AMD EPYC).", "r²SCAN+rVV10 single point, 3 runs (11 atoms, 90 k-points, light settings): from 9 s to 28 s (spin-polarised) on 16 vCPUs (AMD EPYC), summing to 58 s.", "r²SCAN+rVV10 relaxation, 4 runs (11 atoms): from 18 s (180 k-points, 2 steps) to 98 s (180 k-points, spin-polarised, 4 steps) on 16 vCPUs (AMD EPYC), summing to 3.9 min.", "r²SCAN+rVV10 single point with band energies (11 atoms, 180 k-points, bands at 140 k-points, spin-polarised): 99 s on 16 vCPUs (AMD EPYC).", "Together these used 1.8 vCPU-hours."]}}